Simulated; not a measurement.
{"formula": "Mn2Si(P2O7)2", "space_group": "C2/c", "property": "lattice thermal conductivity", "of": {"temperature_K": 300}, "method": {"name": "the phonons' Boltzmann equation with three-phonon, four-phonon and isotope scattering but none by spins, and wave-like tunnelling between branches, on forces from r²SCAN+U", "program": "The DFT code, phono3py 4.13 and FourPhonon 1.3, with our own scripts for the force constants", "known_error": "In our test of r²SCAN near 300 K on 44 crystals that are bonded in three dimensions, it lay typically 13% above single crystals' measured values and 50% above polycrystals', and one in ten was off by a factor of 2. None of those was a metal or a magnet, or held hydrogen."}, "notes": ["The conductivity is a mean over directions, for the perfect lattice as it is at 0 K, whether or not that survives to this temperature.", "The force constants were fitted to the forces in 70 randomly displaced supercells, with Born charges found by perturbation theory with PBEsol+U, on the crystal as relaxed in that, with a U of 3.9 eV on Mn.", "The forces are those of the antiferromagnetic state that was calculated, at 0 K. Heat that the spins carry is left out, and so is their scattering of phonons. That scattering would lower the lattice's part, above all where the spins are disordered. In our test at 300 K, MnF₂, MnO and MnTe, and NiO and Fe₂O₃ with a U, came out at 0.7 to 1.4 times their measured conductivities, but Cr₂O₃ at 3.4 times.", "The strongest bonds set the cubic forces' share, which says little of a loosely held atom.", "The carriers' medians are weighted by the heat that each mode carries, and that of the free path needn't be the product of the other two. These medians follow whichever modes still carry the heat, so more scattering can raise them.", "Branches are counted from the lowest at each wavevector.", "The phonons' mesh has 126 wavevectors, and a listed mode's share of the heat is that of all its equivalent wavevectors together. The modes nearest Γ also stand for the longer waves that the mesh misses, so their shares, and those of the lowest frequencies, depend on the mesh. The four-phonon rates are sampled at random, so the lifetime and share of a mode that is scattered mostly that way can be far off.", "Tunnelling between branches is in the conductivity, and is left out of the shares of the heat and of the medians.", "An element's sites are numbered in the order in which the structure lists them.", "The heat capacity and the diffusivity too are the vibrations' alone.", "Wavevectors q are in the reciprocal axes of the conventional cell.", "The remaining notes are on the crystal's structure and ground state.", "In our tests on oxides of divalent Mn or Ni, the gap in r²SCAN with a U was mostly too narrow, by up to 1.8 eV.", "r²SCAN+U can choose the wrong magnetic order, or give one to a crystal that really has none."], "structure": {"cell": {"a": 17.14, "b": 5.072, "c": 12.411, "beta": 103.35}, "sites": [["Mn", "8f", 0.2461, 0.1544, 0.1313], ["Si", "4e", 0, 0.8511, 0.25], ["P", "8f", 0.1218, 0.3583, 0.6324], ["P", "8f", 0.1338, 0.169, 0.4147], ["O", "8f", 0.0433, 0.3363, 0.6765], ["O", "8f", 0.0636, 0.037, 0.3296], ["O", "8f", 0.0914, 0.2156, 0.5153], ["O", "8f", 0.1393, 0.3591, 0.1177], ["O", "8f", 0.153, 0.426, 0.3697], ["O", "8f", 0.1891, 0.1942, 0.7014], ["O", "8f", 0.2015, 0.0238, 0.9529]], "relaxed_in": "r²SCAN+U (U = 1.7 eV on Mn)", "starting_structure": "a measured one from the Crystallography Open Database"}, "values": {"conductivity_W_per_m_K": 2.2, "conductivity_by_axis_W_per_m_K": {"a": 2.3, "b": 2.0, "c": 2.4}, "principal_conductivities_W_per_m_K": [2.0, 2.1, 2.5], "isotopically_pure_conductivity_W_per_m_K": 2.2, "conductivity_in_100_nm_grains_W_per_m_K": 1.9, "conductivity_by_axis_within_one_100_nm_grain_W_per_m_K": {"a": 1.9, "b": 1.8, "c": 2.1}, "frequency_below_which_heat_is_carried_in_100_nm_grains_cm-1": {"50%": 77, "90%": 419}, "percent_of_heat_by_the_lowest_three_branches_in_100_nm_grains": 47, "lattice_thermal_diffusivity_mm2_per_s": 1.0, "isochoric_heat_capacity_MJ_per_m3_K": 2.1, "heat_carriers": {"median_free_path_nm": 8.6, "median_speed_km_per_s": 2.6, "median_lifetime_ps": 3.5, "percent_of_heat_capacity_that_carries_half_the_heat": 1.1}, "frequency_below_which_heat_is_carried_cm-1": {"50%": 62, "90%": 313}, "percent_of_heat_by_frequency_cm-1": {"0 to 100": 68, "100 to 200": 15, "200 to 300": 6, "300 to 400": 2, "400 to 500": 2, "500 to 600": 3, "over 600": 4}, "percent_of_heat_by_branch": {"1": 20, "2": 23, "3": 12, "4": 5, "5": 3, "6": 3, "7 to 126": 34}, "modes_that_carry_the_most_heat": [{"branch": 3, "at": "q = (1/3, 0, 0)", "equivalent_wavevectors": 2, "frequency_cm-1": 39, "speed_km_per_s": 5.4, "lifetime_ps": 17, "percent_of_heat": 5.1}, {"branch": 1, "at": "q = (1/3, 1/7, 0)", "equivalent_wavevectors": 4, "frequency_cm-1": 37, "speed_km_per_s": 2.9, "lifetime_ps": 20, "percent_of_heat": 4.6}, {"branch": 2, "at": "q = (1/3, 0, 0)", "equivalent_wavevectors": 2, "frequency_cm-1": 28, "speed_km_per_s": 4.1, "lifetime_ps": 19, "percent_of_heat": 3.3}, {"branch": 2, "at": "q = (0, 0, 1/3)", "equivalent_wavevectors": 2, "frequency_cm-1": 37, "speed_km_per_s": 3.8, "lifetime_ps": 14, "percent_of_heat": 3.3}, {"branch": 1, "at": "q = (1/3, 0, 0)", "equivalent_wavevectors": 2, "frequency_cm-1": 24, "speed_km_per_s": 3.2, "lifetime_ps": 28, "percent_of_heat": 3.0}, {"branch": 2, "at": "q = (1/3, 0, −1/3)", "equivalent_wavevectors": 2, "frequency_cm-1": 39, "speed_km_per_s": 3.9, "lifetime_ps": 12, "percent_of_heat": 2.8}, {"branch": 1, "at": "q = (0, 0, 1/3)", "equivalent_wavevectors": 2, "frequency_cm-1": 29, "speed_km_per_s": 3.0, "lifetime_ps": 15, "percent_of_heat": 2.4}, {"branch": 1, "at": "q = (0, 1/7, 1/3)", "equivalent_wavevectors": 4, "frequency_cm-1": 42, "speed_km_per_s": 2.8, "lifetime_ps": 10, "percent_of_heat": 2.2}], "heat_capacity_weighted_anharmonic_linewidth_percent_of_frequency": 2.6, "cubic_forces_at_classical_thermal_displacements_percent_of_harmonic": 13, "four_phonon_percent_of_heat_carrying_phonons_scattering": 22, "tunnelling_percent_of_conductivity": 30}, "ground_state": {"method": "r²SCAN+U", "program": "dft", "energy_above_hull_meV_per_atom": 0, "magnetic_order": "antiferromagnetic"}, "notes_on_the_results": {"notes": ["The direction of the lowest principal value lies along b.", "The conductivity would be 25% higher without four-phonon scattering, and unchanged in the relaxation-time approximation.", "Our own correction for the longest sound waves, which phono3py's mesh samples poorly, gives 10% of the conductivity.", "The grains' walls are taken to scatter every phonon. The conductivity in grains includes 0.66 W/(m K) of tunnelling, which was calculated again with the walls' scattering added to the modes' widths. The values by axis within one grain include tunnelling.", "Tunnelling isn't calculated again for the mean values without four-phonon scattering and with one isotope of each element, but is held at 0.65 W/(m K).", "By the fitted force constants, the lowest optical mode at Γ is 44 cm⁻¹, with 61% of its kinetic energy on O (24% on O2 and 12% on O1), 22% on Mn and 15% on P (12% on P1); and the lowest mode of the waves that double the cell, at the zone-boundary point q = (1, 0, 0), is 38 cm⁻¹, with 50% of its kinetic energy on O, 27% on P (14% on P1 and 13% on P2) and 23% on Mn. Under 40 cm⁻¹ the fit can be off by tens of cm⁻¹, and can hide a weak instability. A mode can be low because its atoms are heavy, so these shares needn't show which atom is held most loosely.", "A separate calculation of its harmonic spectrum, by frozen waves, found no imaginary mode at its own wavevectors."]}, "run_times": {"this_property": ["Drawing of randomly displaced supercells: 6 s on 4 vCPUs (AMD EPYC).", "r²SCAN+U single point, 74 runs (spin-polarised): from 14 s (126 atoms, 2 k-points) to 1.8 min (210 atoms, 4 k-points) on 16 vCPUs (AMD EPYC), summing to 59 min.", "PBEsol+U single point, 2 runs (42 atoms, spin-polarised): 17 s (25 k-points) and 41 s (96 k-points) on 16 vCPUs (AMD EPYC).", "PBEsol+U relaxation (42 atoms, 25 k-points, spin-polarised, 8 steps): 42 s on 16 vCPUs (AMD EPYC).", "PBEsol+U single point with band energies, 3 runs (42 atoms, 96 k-points, spin-polarised): from 47 s (bands at 15 k-points) to 95 s (bands at 106 k-points) on 16 vCPUs (AMD EPYC), summing to 3.2 min.", "PBEsol+U DFPT permittivity and Born charges with their ground state (42 atoms, 25 k-points, spin-polarised): 8.4 min on 16 vCPUs (AMD EPYC).", "phono3py and FourPhonon, phonon Boltzmann transport with three-phonon scattering and randomly sampled four-phonon processes, after a fit of force constants to given forces (42 atoms, 126 three-phonon q-points): 17 min on 16 vCPUs (Intel Xeon).", "Together these used 24 vCPU-hours."]}}